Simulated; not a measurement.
{"fragment": "SiH3", "formula": "SiH3", "covered_by": "dmap*, 3 in the cell, or 1.9 a nm²", "abbreviations": {"dmap": "1-dimethylamino-2-propoxide, C5H12NO"}, "face": "NiSi(111)", "about": "Part of a network of reactions for the thermal atomic layer deposition of NiSi on itself. The slab was cut from the crystal at rev-vdW-DF2's lattice (a = 5.156, b = 3.364, c = 5.600 Å), and is 8.2 Å thick, with its lowest 57% of atoms held and Ni and Si outermost. In rev-vdW-DF2 it had the lowest surface energy, by only 1 to 3%, of 39 endings of 9 low-index faces that aren't polar, each in its smallest cell, at chemical potentials midway between those of the film's equilibria with its two neighbouring solids. In rev-vdW-DF2's tests of this slab with Cl, CO and an adatom, a finer k-mesh than the energies' moved an energy of adsorption by up to 0.01 eV (0.8%), a wider cell (where the site was the same) by 0.009 eV (0.7%), and more held layers by 0.03 eV (2.3%), where the percentages are of those energies' mean size.", "method": "Plane-wave PAW DFT in our DFT code. rev-vdW-DF2 made the structures and vibrations, from starts that learned potentials proposed, and r²SCAN+rVV10, optB88-vdW and RPBE are single points on those structures. optB88-vdW is close kin to rev-vdW-DF2, so their agreement shows little. RPBE has no dispersion, so it binds large fragments too weakly, to the slab and to each other. A star marks what is adsorbed. Energies are electronic, with no zero-point energy unless they say so. PET-MAD ran with D3 dispersion. The slab is Ni56Si64, with its lowest 68 atoms held, in a cell of 1.54 nm² by 25 Å, with a dipole correction. Its k-mesh is 2×2 shifted for structures and 3×3 shifted for energies, which are extrapolated from a Gaussian smearing of 0.2 eV. Each energy had a search for lower electronic states. rev-vdW-DF2's also tested for a magnet, and the other methods have spin only where it found one. In a bond or a structure the slab's atoms are marked (s) and the layer's (l), and z is from the slab's highest atom under the layer alone. Atoms count as bonded within 1.22 times the sum of their covalent radii plus 0.1 Å, and hollows of different stacking aren't told apart. Wavenumbers are with the slab held still, so by the reduced mass the stretch of a bond to one of its atoms is too low, by up to about half where that atom is much the lighter. The layer is held still too, so the stretch of a heavy atom's bond to one of its light atoms can be several times too low. The layer's copies are spectators, and whatever the equation names is added to them. Every structure has that same count, which stay whole on the slab but are arranged anew, and its energy is taken against the layer alone, as its own search arranged it, which needn't be the lowest way. What is added can squeeze the spectators into the rest of a small cell, which can cost more than on a wide face at this coverage. Only a metal atom that is added, bare or in a complex, may bond to spectators, and not if one of its ligands is their like. Any other bond to one counts as another species, and so as another step. Whether such a layer would form, or last at a process's temperature, isn't tested here.", "the_layer_alone_in_rev-vdW-DF2": {"copies_by_their_bonds": {"N to 1 Si; O to 1 Si": 3}}, "known_errors": ["Against 9 binding energies of H, O and small molecules on Ru, Rh and Ir, derived from measurements, the mean absolute error was 0.33 eV (29% of the mean size) in rev-vdW-DF2, 0.49 (43%) in r²SCAN+rVV10, 0.33 (29%) in optB88-vdW and 0.29 (25%) in RPBE. In rev-vdW-DF2, all of them were too strong. RPBE's error is mostly that of NH₃ and two alkanes, which it binds too weakly or not at all. In rev-vdW-DF2, 7 differences between them of over 0.2 eV (0.61 on average) were 25% off, and 100% had the right sign. So rev-vdW-DF2 missed our pass mark (0.2 eV and 25%, with differences under 50% off and 85% right in sign). Trends between faces are barely tested. No measured case had a halogen, a precursor or a large ligand, or was on Mo or a compound.", "That check is of clean faces. Among spectators only two values were checked, water's binding among O on Ru and CO's barrier to burning among O on Rh (with 0.44 of a layer, against the measured 0.5), and the mean absolute error was 0.18 eV (20% of the mean size) in rev-vdW-DF2, 0.33 (37%) in r²SCAN+rVV10, 0.18 (21%) in optB88-vdW and 0.27 (30%) in RPBE. These are too few for a pass.", "A lower arrangement may exist. A fragment that is no step's reactant has seldom had such a start.", "Of 161 random states and tops on covered faces, a search twice as long from another seed found one lower by over 0.1 eV for 29 (18%), by 1.12 eV at most, and only a higher one for 25. It found one for 1 of the 2 that had none.", "In 14 random cases with no spin in the narrower cells, VASP's r²SCAN+rVV10 gave the saddles' heights over their two ends within 0.008 eV of this program's on average (1.0% of their mean size), and 0.04 eV at worst."], "search": "The learned potential PET-MAD relaxed 64 starts, and then 48 changes to the lowest. Another learned potential relaxed the lowest again. DFT relaxed 4 of the proposed structures.", "reaction": "SiH4(g) → SiH3* + 0.5 H2(g)", "its_energy_eV": {"covered": {"rev-vdW-DF2": -0.88, "r²SCAN+rVV10": -1.03, "optB88-vdW": -0.91, "RPBE": -0.18, "range": "0.85 eV, 113% of their mean size (0.15 eV without RPBE)", "signs": "agree"}, "clean": {"rev-vdW-DF2": -0.88, "r²SCAN+rVV10": -0.97, "optB88-vdW": -0.89, "RPBE": -0.53}}, "rise_from_the_clean_face_eV": {"rev-vdW-DF2": 0.0, "r²SCAN+rVV10": -0.06, "optB88-vdW": -0.02, "RPBE": 0.35, "range": "0.41 eV, 381% of their mean size (0.06 eV without RPBE)", "signs": "differ, but only by RPBE's"}, "in_rev-vdW-DF2": {"bonded": "Si to 1 Si", "bonded_on_the_clean_face": "Si to 1 Si", "bonds_to_the_slab_Å": {"Si1–Si(s)": [2.35]}, "own_bonds_Å": {"Si1–H2": 1.5, "Si1–H3": 1.5, "Si1–H4": 1.5}, "bader_charge_e": -0.13, "bader_charges_e": {"Si1": 1.84, "H2": -0.66, "H3": -0.66, "H4": -0.65}, "work_function_eV": {"the_layer_alone": 2.56, "with_it": 2.67}, "wavenumbers_cm-1": "99 109 282 300 473 485 831 905 941 2089 2097 2107", "to_the_nearest_spectators_Å": ["H2–H(l) 2.30", "Si1–H(l) 3.03", "Si1–O(l) 3.16"], "structure_Å": "Si1 0.00 0.00 2.28; H2 1.37 0.08 2.90; H3 -0.64 -1.19 2.93; H4 -0.74 1.22 2.75; Si(s) 0.23 -0.17 -0.06; H(l) 2.63 -1.83 3.07; H(l) 1.62 2.09 3.76; O(l) -2.97 -0.47 1.31"}, "notes": ["Some of the clean face's values are from a cell of another width."], "run_times": ["a search for a fragment's layers with the learned potential PET-MAD (272 atoms): 9,160 s on 16 vCPUs (AMD EPYC).", "anneals by molecular dynamics, and relaxations with a learned potential, and not DFT (177 atoms): 153 s on one shared H100.", "relaxations with a learned potential, and not DFT, 2 runs (177 to 181 atoms): 1 to 2 s each on one shared H100.", "rev-vdW-DF2 relaxation of a slab in our DFT code, 8 runs (177 to 181 atoms): 172 to 348 s each on 16 vCPUs (AMD EPYC, Intel Xeon).", "rev-vdW-DF2 single point on a slab in our DFT code, with a search for lower electronic states, 4 runs (177 to 181 atoms): 55 to 1,141 s each on 16 vCPUs (AMD EPYC, Intel Xeon).", "a search for a fragment's poses with the learned potential PET-MAD (124 atoms): 266 s on 16 vCPUs (Intel Xeon).", "a search for a fragment's poses among spectators with the learned potential PET-MAD (181 atoms): 941 s on 16 vCPUs (Intel Xeon).", "r²SCAN+rVV10 single point on a slab in our DFT code, with a search for lower electronic states, 2 runs (177 to 181 atoms): 351 to 900 s each on 16 vCPUs (Intel Xeon).", "optB88-vdW single point on a slab in our DFT code, with a search for lower electronic states, 2 runs (177 to 181 atoms): 114 to 256 s each on 16 vCPUs (AMD EPYC, Intel Xeon).", "RPBE single point on a slab in our DFT code, with a search for lower electronic states, 2 runs (177 to 181 atoms): 92 to 212 s each on 16 vCPUs (Intel Xeon).", "rev-vdW-DF2 force constants of an adsorbate by finite differences in our DFT code (181 atoms): 476 s on 16 vCPUs (AMD EPYC)."]}